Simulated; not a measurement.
{"formula": "K3Bi", "space_group": "P6_3/mmc", "property": "effective masses", "method": {"name": "r²SCAN+rVV10 without spin–orbit coupling or phonons, as the bare bands' conductivity masses, averaged over each edge's carriers at 300 K", "program": "The DFT code and BoltzTraP2 26.3.1"}, "notes": ["A carrier's mass is the harmonic mean over directions.", "The distance to the next band is the least at one k-point, among the states within 0.1 eV of the edge.", "Spin–orbit coupling splits a degenerate valence top, and can make the holes' density-of-states mass lighter.", "The remaining notes are on the crystal's structure and ground state.", "The ground state's two gaps alone don't show whether spin–orbit coupling has inverted the bands.", "Without spin–orbit coupling, the gap in r²SCAN+rVV10 of a compound of Pb, Bi or Po can be far wider than the real one, as it is in PbTe and Bi₂Te₃.", "With spin–orbit coupling a gap in r²SCAN+rVV10 is usually too narrow, unless the bands are inverted, so it needn't be nearer the real one than the gap without."], "caution": "Some of these results are doubtful; see the notes after them.", "structure": {"cell": {"a": 6.127, "c": 10.858}, "sites": [["K", "2b", 0, 0, 0.25], ["K", "4f", "1/3", "2/3", 0.5827], ["Bi", "2c", "1/3", "2/3", 0.25]], "relaxed_in": "r²SCAN+rVV10", "starting_structure": "a measured one from the Crystallography Open Database"}, "values": {"electron_mass_mₑ": 0.12, "electron_masses_by_direction_mₑ": {"in the ab plane": 0.14, "along c": 0.1}, "electron_density_of_states_mass_mₑ": 0.11, "effective_density_of_conduction_states_at_300_K_per_cm3": 9.5e+17, "conduction_bottom_at": "Γ", "distance_to_the_next_conduction_band_eV": 1.9, "hole_mass_mₑ": 4.1, "hole_masses_by_direction_mₑ": {"in the ab plane": 5.8, "along c": 2.6}, "hole_density_of_states_mass_mₑ": 27, "effective_density_of_valence_states_at_300_K_per_cm3": 3.5e+21, "valence_top_at": "H", "distance_to_the_next_valence_band_eV": 0.0}, "ground_state": {"method": "r²SCAN+rVV10", "program": "dft", "energy_above_hull_meV_per_atom": 0, "magnetic_order": "none"}, "notes_on_the_results": {"notes": ["Spin–orbit coupling, which is left out, takes much of HSE06's gap, so the real masses may be far from these, and even several times lighter.", "Two bands meet at the valence top.", "HSE06 puts the valence top at Γ, so the holes' masses may differ from these.", "Spin–orbit coupling may invert these bands, which would make these masses false.", "With spin–orbit coupling the valence top is at Γ, so the holes' masses may differ from these."], "on_the_method": {"known_error": "We have no test on bands as narrow as its holes', whose masses depend strongly on the functional, and whose real carriers often hop as small polarons."}}, "run_times": {"this_property": ["r²SCAN+rVV10 single point with band energies, 2 runs (8 atoms, 75 k-points): 9 s (bands at 1 k-point) and 10 s (bands at 24 k-points) on 4 vCPUs (AMD EPYC).", "r²SCAN+rVV10 single point with band energies, 5 runs (8 atoms, 75 k-points): from 7 s (bands at 244 k-points) to 12 s (bands at 320 k-points) on 16 vCPUs (AMD EPYC), summing to 48 s.", "BoltzTraP2, band interpolation and Boltzmann transport (8 atoms, 6 bands, 614 irreducible k-points): 17 s on 4 vCPUs (Intel Xeon).", "Together these used 15 vCPU-minutes."]}}